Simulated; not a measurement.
{"formula": "C22H36CdN6O10S4", "space_group": "P-1", "property": "Bader charges", "method": {"name": "r²SCAN+rVV10, with Bader's analysis of the density", "program": "our DFT code", "known_error": "In our tests on over 100 crystals, our DFT code's and VASP's mean charges of an element differed by 0.01 e in the median, and by about 0.3 e at most, in perchlorates, where our DFT code's match a calculation with all the electrons."}, "notes": ["Sites are numbered by element in the order of the structure's list, and are given only where an element's atoms differ by 0.05 e or more.", "A Bader charge is not an oxidation state: in a salt it's usually smaller, and in an alloy it also counts how the atoms share the space.", "Our own script averages the atoms' charges, and gives any maximum of the density on a bond between two like atoms of a non-metal or metalloid to those atoms.", "The remaining notes are on the crystal's structure and ground state.", "In a crystal of molecules, the gap in r²SCAN+rVV10 was typically 35 to 45% narrower than by G₀W₀ in our tests."], "structure": {"cell": {"a": 8.347, "b": 9.334, "c": 10.503, "alpha": 97.54, "beta": 111.92, "gamma": 101.89}, "sites": [["N", "2i", 0.1324, 0.7726, 0.8329], ["N", "2i", 0.2498, 0.7268, 0.3545], ["N", "2i", 0.2712, 0.3142, 0.8636], ["H", "2i", 0.0179, 0.4478, 0.8634], ["H", "2i", 0.0594, 0.6673, 0.038], ["H", "2i", 0.0829, 0.3648, 0.6872], ["H", "2i", 0.0966, 0.0994, 0.6237], ["H", "2i", 0.132, 0.4823, 0.4544], ["H", "2i", 0.1571, 0.2094, 0.5137], ["H", "2i", 0.1801, 0.5019, 0.2386], ["H", "2i", 0.2182, 0.7235, 0.6031], ["H", "2i", 0.3102, 0.433, 0.7185], ["H", "2i", 0.305, 0.4008, 0.4483], ["H", "2i", 0.3296, 0.0453, 0.8091], ["H", "2i", 0.3368, 0.9282, 0.5069], ["H", "2i", 0.411, 0.5904, 0.3391], ["H", "2i", 0.4509, 0.8093, 0.7102], ["H", "2i", 0.4441, 0.8819, 0.17], ["H", "2i", 0.4901, 0.265, 0.0136], ["H", "2i", 0.4579, 0.6218, 0.097], ["H", "2i", 0.5086, 0.8456, 0.5013], ["Cd", "1a", 0, 0, 0], ["C", "2i", 0.0073, 0.6659, 0.1192], ["C", "2i", 0.146, 0.7783, 0.2515], ["C", "2i", 0.1736, 0.3018, 0.9379], ["C", "2i", 0.1967, 0.1947, 0.6214], ["C", "2i", 0.2102, 0.3372, 0.7194], ["C", "2i", 0.2689, 0.5062, 0.4587], ["C", "2i", 0.2769, 0.5761, 0.3381], ["C", "2i", 0.3541, 0.7414, 0.6065], ["C", "2i", 0.3715, 0.8226, 0.4941], ["C", "2i", 0.426, 0.1413, 0.8033], ["C", "2i", 0.4458, 0.2812, 0.9067], ["O", "2i", 0.0469, 0.8029, 0.7201], ["O", "2i", 0.1592, 0.6461, 0.8373], ["O", "2i", 0.1962, 0.8719, 0.9484], ["O", "2i", 0.3662, 0.1633, 0.6632], ["O", "2i", 0.3944, 0.601, 0.5905], ["S", "2i", 0.1589, 0.9628, 0.2635], ["S", "2i", 0.2492, 0.2618, 0.0997]], "relaxed_in": "r²SCAN+rVV10", "starting_structure": "a measured one from the Crystallography Open Database"}, "values": {"mean_charges_e": {"N": -0.55, "H": 0.07, "Cd": 1.13, "C": 0.35, "O": -0.8, "S": -0.03}, "charges_of_unlike_sites_e": {"N1": 0.88, "N2": -1.27, "N3": -1.27, "H1": 0.11, "H2": 0.11, "H3": 0.06, "H4": 0.05, "H5": 0.02, "H6": 0.08, "H7": 0.08, "H8": 0.05, "H9": 0.1, "H10": 0.06, "H11": 0.05, "H12": 0.09, "H13": 0.07, "H14": 0.06, "H15": 0.08, "H16": 0.11, "H17": 0.05, "H18": 0.09, "C1": -0.01, "C2": 0.29, "C3": 0.35, "C4": 0.49, "C5": 0.31, "C6": 0.52, "C7": 0.31, "C8": 0.49, "C9": 0.29, "C10": 0.49, "C11": 0.31, "O1": -0.55, "O2": -0.58, "O3": -0.63, "O4": -1.12, "O5": -1.12, "S1": 0.01, "S2": -0.07}, "mean_basin_volumes_Å3": {"N": 9.1, "H": 6.0, "Cd": 16.1, "C": 7.8, "O": 14.9, "S": 27.5}}, "ground_state": {"method": "r²SCAN+rVV10", "program": "our DFT code", "energy_above_hull_meV_per_atom": 323, "magnetic_order": "none"}, "run_times": {"this_property": ["Our DFT code, r²SCAN+rVV10 single point with Bader charges (79 atoms, 64 k-points): 74 s on 16 vCPUs (Intel Xeon)."]}}